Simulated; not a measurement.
{"formula": "Ba3MgPt2O9", "space_group": "P6_3/mmc", "property": "electric field gradients and quadrupole couplings", "method": {"name": "r²SCAN", "program": "dft", "known_error": "In our tests on 74 crystals, none a known magnet or with a U, 83 quadrupole couplings lay typically 10% from the measured ones, but small ones can be far off, and in four salts with nearly degenerate d orbitals Fe's Mössbauer splittings were mostly 1.6 to 3 times too large."}, "notes": ["The gradients are for atoms at rest. Vzz is the tensor's principal value of largest size. A coupling is the size of eQVzz/h, for the isotope's tabulated quadrupole moment Q (Stone, IAEA, INDC(NDS)-0833, 2021). A site's number counts its element's sites in the structure's order.", "Spin–orbit coupling is left out, which can move the gradients at and beside Pt. In our tests it moved some heavy elements' by next to nothing, and Bi's in Bi₂Se₃ by over half.", "The gradients are those of the magnetic state, whose order, uneven filling of the orbitals or slight distortion can give a site a gradient or an asymmetry that the structure's symmetry forbids. Where it makes a site's atoms differ, the largest is given. An NQR line leaves out the hyperfine field of that order, which would split it.", "The remaining notes are on the crystal's structure and ground state.", "Without a U, r²SCAN can turn an insulating oxide or halide with moments into a metal.", "r²SCAN can give a metal moments that are too large, or that the real one lacks, and can choose the wrong order."], "caution": "Some of these results are doubtful; see the notes after them.", "structure": {"cell": {"a": 5.774, "c": 14.391}, "sites": [["Ba", "2b", 0, 0, 0.25], ["Ba", "4f", "1/3", "2/3", 0.085], ["Mg", "2a", 0, 0, 0], ["Pt", "4f", "1/3", "2/3", 0.6549], ["O", "6h", 0.516, 0.032, 0.25], ["O", "12k", 0.1699, 0.3398, 0.5809]], "relaxed_in": "r²SCAN", "starting_structure": "a guess, made by putting other elements into another crystal's structure, and relaxing or resizing it with learned potentials"}, "values": {"sites": {"Ba1": {"Vzz_1e21_V_per_m2": 0.6, "asymmetry": 0.0, "isotope": "137Ba", "quadrupole_coupling_size_MHz": 3.42, "highest_NQR_line_MHz": 1.71}, "Ba2": {"Vzz_1e21_V_per_m2": 5.41, "asymmetry": 0.0, "isotope": "137Ba", "quadrupole_coupling_size_MHz": 30.9, "highest_NQR_line_MHz": 15.4}, "Mg": {"Vzz_1e21_V_per_m2": 0.29, "asymmetry": 0.0, "Vzz_axis": "along c", "isotope": "25Mg", "quadrupole_coupling_size_MHz": 1.38, "highest_NQR_line_MHz": 0.414}, "Pt": {"Vzz_1e21_V_per_m2": null}, "O1": {"Vzz_1e21_V_per_m2": -11.3, "asymmetry": 0.23, "isotope": "17O", "quadrupole_coupling_size_MHz": 6.97, "highest_NQR_line_MHz": 2.07}, "O2": {"Vzz_1e21_V_per_m2": 12.0, "asymmetry": 0.01, "isotope": "17O", "quadrupole_coupling_size_MHz": 7.45, "highest_NQR_line_MHz": 2.23}}}, "ground_state": {"method": "r²SCAN", "program": "dft", "energy_above_hull_meV_per_atom": 0, "magnetic_order": "ferromagnetic"}, "notes_on_the_results": {"notes": ["In 10²¹ V/m², Vzz comes out as −1.42 (asymmetry 0.00) at Pt. That isn't given as a value, since it's what is left of large parts that cancel, on which our codes have disagreed.", "At Ba1, Ba2, O1 and O2, a coarser mesh of k-points may change the gradient by up to a quarter, or by 0.04 × 10²¹ V/m² where it is small.", "The remaining notes are on the crystal's structure and ground state.", "The Pt ions lie on a symmetry axis and, by a rough count from the net moment, may have their d level partly filled. Uniform strains that split it led to no clearly lower state, but no run started from a Jahn–Teller distortion that alternates from ion to ion. So r²SCAN could have missed a gap that needs such a distortion, or an order of the orbitals or charges.", "The ground state's Fermi level lies about 0.4 eV below a gap of about 1.9 eV, with 4 holes between them for every 30 atoms.", "The moments vanish in a run with spin–orbit coupling, so the magnetic order that is given may exist only without it."]}, "run_times": {"this_property": ["r²SCAN single point with electric field gradients, 2 runs (30 atoms, spin-polarised): 27 s (147 k-points) and 62 s (324 k-points) on 16 vCPUs (AMD EPYC)."]}}